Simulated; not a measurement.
{"formula": "CuCl", "space_group": "Fm-3m", "property": "refractive index and optical absorption", "method": {"name": "r²SCAN by independent particles, moved to HSE06's gap, without excitons, local fields, phonons or spin–orbit coupling", "program": "dft", "known_error": "In our tests on 54 crystals with direct gaps over 1.2 eV, it missed the refractive index measured below the gap by 3% on average, while Abbe numbers were about a quarter too high, and absorption near the edge was often only half the measured."}, "notes": ["The onsets share the error of HSE06's gap. In our tests on 80 compounds of Cu or Ag, HSE06 missed the measured gap by 0.35 eV on average, and was usually too narrow.", "The remaining notes are on the crystal's structure and ground state.", "Another structure of this formula, one from Alexandria in space group I4/m, lies 165 meV per atom below the crystal.", "r²SCAN binds monovalent Cu in halides too weakly against divalent Cu and the metal, by 0.3 to 0.5 eV for each Cu atom in our tests against measurement. So it makes the real CuCl, CuBr and CuI unstable, and halides with less Cu too stable.", "r²SCAN puts Cu's and Ag's filled d levels too high, so such a compound's gap is typically 1 to 2 eV too narrow, and can close."], "caution": "Some of these results are doubtful; see the notes after them.", "structure": {"cell": {"a": 5.081}, "sites": [["Cu", "4a", 0, 0, 0], ["Cl", "4b", 0.5, 0.5, 0.5]], "relaxed_in": "r²SCAN", "starting_structure": "a calculated one from the Materials Project"}, "values": {"refractive_index_at_long_wavelengths": 2.2, "electronic_permittivity": 4.84, "refractive_index_at_589_nm": 2.26, "abbe_number": null, "onset_of_direct_absorption_at_1_per_μm_eV": 4.35, "onset_above_band_gap_eV": 2.03, "onset_of_direct_absorption_at_10_per_μm_eV": 4.81, "direct_absorption_at_589_nm_per_μm": 0, "efficiency_of_an_ideal_solar_cell_0.5_μm_thick_by_direct_absorption_percent": 0.0}, "measured": ["Measured on CuCl (F-43m): electronic permittivity 3.7.", "Measured on CuCl (F-43m): electronic permittivity 3.57 (square of refractive index).", "Measured on CuCl (sphalerite, F-43m): electronic permittivity 3.61.", "Measured on CuCl (cubic, F-43m): refractive index 1.93.", "Measured on CuCl (cubic, F-43m): refractive index 1.9727 (single crystal, at 589 nm, 298 K).", "Measured on CuCl (F-43m): refractive index 1.973 (at 589 nm)."], "ground_state": {"method": "r²SCAN", "program": "dft", "energy_above_hull_meV_per_atom": 194, "magnetic_order": "none"}, "notes_on_the_results": {"notes": ["Every transition is moved up by 1.99 eV, which makes the least direct gap 4.21 eV, as in HSE06. The band gap in HSE06 is 2.33 eV, and without phonons nothing is absorbed between the two.", "The transition across r²SCAN's least direct gap, at X, is forbidden or nearly so: its Kane energy 2|p|²/m is under 0.01 eV. No transition at that point up to 3.0 eV higher has a mean Kane energy of 1 eV.", "Up to 11 eV, the mean ε₂, smoothed by 0.1 eV, has peaks of 7.9 at 6.4 eV and 3.6 at 7.6 eV.", "The index rises by 0.0481 from 656 to 486 nm, for an Abbe number of 26.3, which doesn't count, since with phonons the crystal would absorb some of that light across its indirect gap.", "Sunlight (AM1.5G) offers 8.5 mA/cm² above the band gap of 2.33 eV, of which a film 500 nm thick on a mirror, with no reflection at its front, absorbs 0.0 by direct transitions. With only the radiative loss of a perfect absorber with that gap, a film's efficiency would be 0.0%. With so indirect a gap a real film also absorbs with a phonon's help, as silicon does, and could be far more efficient.", "The remaining notes are on the crystal's structure and ground state.", "Another structure of this formula, one from the Materials Project in space group F-43m, lies 141 meV per atom below the crystal."]}, "run_times": {"this_property": ["HSE06 single point with band energies (2 atoms, 432 k-points, bands at 1 k-point): 5 s on 16 vCPUs (AMD EPYC).", "r²SCAN single point with independent-particle optics (2 atoms, 10×10×10 k-mesh, 21 bands, k·p interpolation between the k-points): 8 s on 4 vCPUs (Intel Xeon).", "r²SCAN single point with independent-particle optics (2 atoms, 10×10×10 k-mesh, 1 k-point for the optics, 4 empty bands): 3 s on 4 vCPUs (Intel Xeon).", "Together these used 2.1 vCPU-minutes."]}}